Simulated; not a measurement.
{"formula": "Pd6Pt3Al", "space_group": "P2_1/m", "property": "electric field gradients and quadrupole couplings", "method": {"name": "r²SCAN", "program": "our DFT code", "known_error": "These runs use's own PAW data, which differ from the ground state's."}, "notes": ["The gradients are for atoms at rest. Vzz is the tensor's principal value of largest size. A coupling is the size of eQVzz/h, for the isotope's tabulated quadrupole moment Q (Stone, IAEA, INDC(NDS)-0833, 2021). A site's number counts its element's sites in the structure's order.", "Spin–orbit coupling is left out, which can move the gradients at and beside Pt. In our tests it moved some heavy elements' by next to nothing, and Bi's in Bi₂Se₃ by over half."], "caution": "Some of these results are doubtful; see the notes after them.", "structure": {"cell": {"a": 8.604, "b": 3.931, "c": 8.768, "beta": 92.03}, "sites": [["Pd", "2e", 0.0462, 0.25, 0.3929], ["Pd", "2e", 0.1543, 0.25, 0.6923], ["Pd", "2e", 0.2263, 0.25, 0.9939], ["Pd", "2e", 0.4495, 0.25, 0.5985], ["Pd", "2e", 0.6548, 0.25, 0.199], ["Pd", "2e", 0.8725, 0.25, 0.8213], ["Pt", "2e", 0.3457, 0.25, 0.2924], ["Pt", "2e", 0.5518, 0.25, 0.9007], ["Pt", "2e", 0.7502, 0.25, 0.5118], ["Al", "2e", 0.9397, 0.25, 0.1164]], "relaxed_in": "r²SCAN", "starting_structure": "a calculated one from the Alexandria database"}, "values": {"sites": {"Pd1": {"Vzz_1e21_V_per_m2": 2.34, "asymmetry": 0.29, "isotope": "105Pd", "quadrupole_coupling_size_MHz": 37.4, "highest_NQR_line_MHz": 11.0}, "Pd2": {"Vzz_1e21_V_per_m2": 1.25, "asymmetry": 0.55, "isotope": "105Pd", "quadrupole_coupling_size_MHz": 20.0, "highest_NQR_line_MHz": 5.7}, "Pd3": {"Vzz_1e21_V_per_m2": 4.65, "asymmetry": 0.62, "isotope": "105Pd", "quadrupole_coupling_size_MHz": 74.1, "highest_NQR_line_MHz": 20.9}, "Pd4": {"Vzz_1e21_V_per_m2": 2.34, "asymmetry": 0.11, "isotope": "105Pd", "quadrupole_coupling_size_MHz": 37.3, "highest_NQR_line_MHz": 11.2}, "Pd5": {"Vzz_1e21_V_per_m2": 2.29, "asymmetry": 0.16, "isotope": "105Pd", "quadrupole_coupling_size_MHz": 36.5, "highest_NQR_line_MHz": 10.9}, "Pd6": {"Vzz_1e21_V_per_m2": 5.0, "asymmetry": 0.49, "isotope": "105Pd", "quadrupole_coupling_size_MHz": 79.8, "highest_NQR_line_MHz": 22.9}, "Pt1": {"Vzz_1e21_V_per_m2": -3.69, "asymmetry": 0.25, "Vzz_axis": "at 46° to its shortest bond (to Pd)"}, "Pt2": {"Vzz_1e21_V_per_m2": -2.24, "asymmetry": 0.82, "Vzz_axis": "at 50° to its shortest bond (to Pd)"}, "Pt3": {"Vzz_1e21_V_per_m2": 2.25, "asymmetry": 0.85, "Vzz_axis": "along b"}, "Al": {"Vzz_1e21_V_per_m2": 0.77, "asymmetry": 0.93, "isotope": "27Al", "quadrupole_coupling_size_MHz": 2.72, "highest_NQR_line_MHz": 0.729}}}, "ground_state": {"method": "r²SCAN", "program": "our DFT code", "energy_above_hull_meV_per_atom": 21, "magnetic_order": "none"}, "notes_on_the_results": {"notes": ["At Pt1, a coarser mesh of k-points changes the gradient by 7%.", "At Pt2, a coarser mesh of k-points changes the gradient by 7%.", "At Pt3, a coarser mesh of k-points changes the gradient by 11%.", "By Löwdin's projections in our DFT code, Pt1's d orbitals hold 8.98 electrons, and dxy + dx²−y² − (dxz + dyz)/2 − dz² is −0.12, with z along the axis of Vzz; Pt2's d orbitals hold 8.99 electrons, and dxy + dx²−y² − (dxz + dyz)/2 − dz² is −0.10, with z along the axis of Vzz; Pt3's d orbitals hold 8.99 electrons, and dxy + dx²−y² − (dxz + dyz)/2 − dz² is +0.06, with z along the axis of Vzz. These counts move charge from anions to cations, so they compare only between sites with like neighbours, and to about 0.03 electron. A positive imbalance makes Vzz more positive, but uneven p orbitals, which aren't counted, often outweigh it.", "The gradient at Pd1, Pd2, Pd3, Pd4, Pd5, Pd6, Pt1, Pt2 and Pt3 is what is left of large parts that cancel. In our repeats of gradients over 0.3 × 10²¹ V/m² that passed our other checks, our DFT code's and VASP's sizes differed by over a quarter at 3 of 36 sites of Pd.", "At Pd1, Pd2, Pd3, Pd4, Pd5, Pd6 and Al, a coarser mesh of k-points may change the gradient by up to a quarter, or by 0.04 × 10²¹ V/m² where it is small.", "We haven't compared a gradient at Pt1, Pt2 and Pt3 with measurement, so the known error doesn't cover it.", "Where the asymmetry is near 1, Vzz's sign and axis say little."]}, "run_times": {"this_property": ["Our DFT code, r²SCAN single point with electric field gradients (20 atoms, 640 k-points): 80 s on 16 vCPUs (Intel Xeon).", "Our DFT code, r²SCAN single point with electric field gradients on a coarser k-mesh as a check (20 atoms, 288 k-points): 1.9 min on 4 vCPUs (Intel Xeon).", "Our DFT code, r²SCAN single point (20 atoms, 288 k-points): 39 s on 16 vCPUs (AMD EPYC).", "Together these used 39 vCPU-minutes."]}}